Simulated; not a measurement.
{"what": "Modifying a surface, as before an etch: OH replaced by F, on a rearranged form of hydroxylated hexagonal La₂O₃(0001), with OH", "coverage": "1 exchange in the cell, which is 0.8 per nm², or 1/9 for each (1×1) cell of the unreconstructed face", "series": "The coverage changes, through 1, 3, 6, 9 and 12 in the cell.", "method": "Plane-wave PAW DFT in our DFT code, with a smooth cutoff centred on 570 eV, a Γ-centred 2×2 mesh, a dipole correction, and Gaussian smearing of 0.02 eV, extrapolated to zero. Slabs and gases were relaxed in r²SCAN+rVV10. RPBE, rev-vdW-DF2 and HSE06 are single points on the r²SCAN+rVV10 structures and lattice, and of those only rev-vdW-DF2 has dispersion. The cell keeps the untreated lattice, so a modified layer can be strained. Energies have no zero-point, thermal or spin–orbit terms, and none is a barrier. Each slab's energy had a search for lower electronic states, spin-polarised ones included (a lighter one in HSE06). Each gas is the lowest of a few shapes, in each functional's own lowest spin, which needn't be the measured ground state.", "starting_surface": "La₃₆H₁₂O₆₀, over 120.3 Å². The slab was cut from the bulk crystal, with 2 layers of five planes, of which the lowest is held. Water was split on it, at places that were sought with the learned potential PET-MAD and ranked in r²SCAN+rVV10. Its top layer is an oxyhydroxide, with one OH in twelve buried. Its back is bare and relaxed. The ending has many forms. This is the lowest that a search found in this cell, and an adsorbate may bring about a lower one. All that, and any count in its name, describes the surface as it was first made. A further search with nothing added, on learned potentials and then in DFT, found a rearranged form, which is the start here. Its energy against the first, in eV a cell, is -0.18 in r²SCAN+rVV10, +0.01 in RPBE and -0.14 in rev-vdW-DF2. Back bonds broken: none. New ones: none. A real surface needn't have this form.", "search": "Basin hopping with short anneals, on the learned potentials PET-MAD-XS and PET-MAD-S (1.6), which have no spin, tried 5,652 structures, with the added atoms on the surface, in its bonds and beneath it. The lowest from a search that began on the surface as it was first made was a start and a candidate too. The lowest structures with other added elements were also tried here, first on a learned potential. The surface's own atoms could move, but none was added or lost beyond the exchange, which fixes only the net composition. A structure didn't count if a molecule had come off (but for a hydride that hydrogen bonds hold), if two like added atoms had bonded, if one lay among the held atoms, or if it stood over 6 Å above the starting top. DFT calculated 18 of them and relaxed 18, with PET-MAD-S choosing the optimiser's steps. The lowest in this cell needn't be the real surface's form, nor one that it can reach.", "known_errors": "This surface's values haven't been checked against measurements. On elemental metals, r²SCAN+rVV10 overbound 14 measured adatoms by a mean 12% of their bonds (0.41 eV), and RPBE erred by 5%. Against nine measured enthalpies of reactions among main-group gases, the bare electronic energies were off by a mean 2% (0.16 eV) in r²SCAN+rVV10, 8% in RPBE, 5% in rev-vdW-DF2 and 2% in HSE06. Against four of tungsten's fluorides, which also lack spin–orbit coupling, r²SCAN+rVV10 overbound by a mean 7% (0.9 eV). Removal energies haven't been checked against measurements, and aren't etch rates. They can jump by several eV between coverages, with how well the hole heals. Of about 1,600 whose remaining atoms another calculation also reached, a fifth were over 10% lower with the rest in its lowest known form. RPBE's removal energies can be far below the others'. In one test each on Si, TiN and HfO₂, relaxing the slabs in RPBE at its own volume raised them by 1, 5 and 19% (up to 0.65 eV), which closed under a fifth of that difference. A second search, twice as hard and from another seed, ended over 0.05 eV a cell above or below the first in 3 of 78 plain overlayers, and in 33 of 76 rebuilt layers. Those 33 differed by a median 3% of the mean reaction energy (0.04 eV), and four by over 10%. On the same structures and one k-point, VASP differed from our DFT code by a mean 0.7% in both 173 reaction energies (0.01 eV) and 100 removal energies (0.03 eV).", "lowest_structure_in_r²SCAN+rVV10": "The added atoms lie on the surface, and break none of its back bonds.", "reaction_energies_eV (negative is downhill)": [{"reaction": "OH(surface) + HF(g) → F(surface) + H₂O(g)", "mean_from_the_starting_surface": {"r²SCAN+rVV10": -0.93, "RPBE": -0.98, "rev-vdW-DF2": -0.89, "HSE06": -0.96}, "methods_on_its_sign": "they agree"}, {"reaction": "OH(surface) + 1/2 F₂(g) → F(surface) + 1/2 O₂(g) + 1/2 H₂(g)", "mean_from_the_starting_surface": {"r²SCAN+rVV10": -1.26, "RPBE": -1.32, "rev-vdW-DF2": -1.18, "HSE06": -1.25}, "methods_on_its_sign": "they agree"}], "the_modified_layer": {"about": "All in r²SCAN+rVV10, as means over each group. For the surface's own atoms, two numbers are the values before and after the modification. Bonds are judged by distance. A back bond joins two of the starting surface's atoms, other than H and terminal groups, and counts as broken once it's 25% longer or another atom has gone into it. ICOHP (more negative for a stronger covalent bond, and not a bond energy) and the bond order ICOBI come from our DFT code's own, still provisional projection, and compare only between bonds of the same elements. Bader's charges are left out where their basins are in doubt. Löwdin's depend on the projection, and show only trends. An H on an anion can lie near enough to La to count as bonded to it, here and in the removals, which is only a contact.", "added_atoms": [{"atoms": "1 F, bonded to 3 La", "height_over_those_Å": 0.66, "Bader_charge_e": -0.83, "Löwdin_charge_e": -0.47, "F–La": {"length_Å": 2.503, "range_Å": [2.43, 2.57], "ICOHP_eV": -2.6, "ICOBI": 0.29}}], "lowest_and_highest_added_atom_over_the_starting_top_Å": [-1.74, -1.74], "mean_distance_to_the_nearest_like_added_atom_Å": {"F": 11.79}, "the_surface's_atoms": [{"atoms": "3 La, bonded to 1 F of the added atoms", "rise_Å": 0.0, "Bader_charge_e": [2.15, 2.16], "change_of_Löwdin_charge_e": 0.02, "back_bonds_an_atom": {"before": 7.0, "kept": 6.0, "lost_in_the_exchange": 1.0}, "kept_back_bonds": {"to": "O", "length_Å": [2.533, 2.528], "ICOHP_eV": [-3.02, -3.06], "ICOBI": [0.431, 0.437]}}], "broken_back_bonds_in_the_cell": 0}, "levels_eV": {"about": "The edges are the highest filled and lowest empty levels on the mesh, from the vacuum over the top face. The whole slab's are often states of its untreated back, so the upper half's take only levels with a third or more of their weight above about the starting slab's middle, and can jump by 1 eV or more as a level crosses that share. They are a thin slab's, which may be surface states, and aren't the bulk's ionisation energy or electron affinity.", "edges": {"r²SCAN+rVV10": {"before": {"whole_slab": [-4.64, -0.8], "upper_half": [-4.64, -0.8]}, "after": {"whole_slab": [-4.69, -0.76], "upper_half": [-4.69, -0.76]}}, "HSE06": {"before": {"whole_slab": [-5.26, -0.8], "upper_half": [-5.26, -0.8]}, "after": {"whole_slab": [-5.31, -0.77], "upper_half": [-5.31, -0.77]}}}, "rise_of_the_vacuum_level_over_the_held_atoms'_potential": {"r²SCAN+rVV10": 0.04, "RPBE": 0.04, "rev-vdW-DF2": 0.04, "HSE06": 0.04}}, "other_structures": {"others_that_r²SCAN+rVV10_relaxed_to_within_0.01_to_0.2_eV_a_cell": 5, "some_with_other_sites_or_bonds (which needn't be the next lowest)": [{"r²SCAN+rVV10_energy_above_this_one_eV_a_cell": 0.0, "added_atoms": "1 F bonded to 3 La. Broken bonds of the surface's own: 0. New ones: 3."}, {"r²SCAN+rVV10_energy_above_this_one_eV_a_cell": 0.01, "added_atoms": "1 F bonded to 3 La. Broken bonds of the surface's own: 1. New ones: 2."}]}, "structure": {"about": "Relaxed in r²SCAN+rVV10, in Cartesian Å, and without its 63 deepest atoms.", "cell": [[11.786, 0.0, 0.0], [-5.893, 10.207, 0.0], [0.0, 0.0, 32.0]], "added": ["F -4.13 9.26 12.54"], "others": ["H -1.96 3.77 14.26", "H 2.04 3.45 14.25", "H 3.87 6.63 14.22", "H -3.91 6.87 14.20", "H 0.02 6.88 14.18", "H 4.13 0.12 14.16", "H 1.04 9.86 14.03", "H 7.38 2.44 13.69", "H 3.99 9.27 13.59", "O -1.32 9.79 13.49", "O 1.71 3.57 13.35", "O 1.70 9.99 13.35", "O -1.88 3.64 13.32", "O 7.89 6.60 13.28", "O 3.87 6.59 13.26", "O 0.02 6.78 13.22", "O 7.34 2.59 12.74", "O 4.39 9.40 12.72", "O 4.12 2.36 12.49", "La -1.97 7.98 12.00", "La 9.48 1.39 11.97", "La -0.01 4.46 11.91", "La 2.05 7.97 11.90", "La 3.67 4.53 11.88", "La 2.17 1.35 11.87", "La 5.79 0.89 11.79", "La 5.87 7.66 11.78", "La 8.09 4.73 11.78", "O -0.10 1.95 11.36", "O 5.83 5.22 11.27", "O 1.70 5.81 11.11", "O -1.65 5.87 11.09", "O 0.01 8.69 11.03", "H -0.07 0.38 10.76", "H 5.88 3.69 10.66", "O 9.29 3.23 10.38", "O 8.15 0.25 10.37", "O 3.67 0.19 10.34", "O 4.03 7.26 10.30", "O 2.28 3.19 10.26", "O -4.06 7.08 10.23", "O 5.92 9.79 10.18", "O 5.92 2.86 10.12"]}, "run_times": ["r²SCAN+rVV10 relaxation of the starting surface in our DFT code, with other functionals' single points, 2 runs (108 atoms): 783 to 1,994 s each on 16 vCPUs (AMD EPYC, Intel Xeon).", "r²SCAN+rVV10 relaxations of a gas in our DFT code, with other functionals' single points, 5 runs (2 to 3 atoms): 29 to 1,851 s each on 8 vCPUs (AMD EPYC).", "r²SCAN+rVV10 relaxations with the treatment undone, in our DFT code (108 atoms): 1,415 s on 16 vCPUs (Intel Xeon).", "HSE06 single points in our DFT code, from r²SCAN+rVV10's states, 2 runs (107 to 108 atoms): 1,208 to 1,771 s each on 32 vCPUs (AMD EPYC 9755, Intel Xeon).", "basin hopping on the learned potentials PET-MAD-XS and PET-MAD-S (1.6), 3 runs (107 atoms): 1,397 to 1,463 s each on 16 vCPUs (AMD EPYC).", "r²SCAN+rVV10 relaxations of a coverage's candidates in our DFT code, with other functionals' single points (107 atoms): 8,031 s on 16 vCPUs (AMD EPYC 9755).", "relaxations with a learned potential, and not DFT (107 atoms): 2 s on one shared H100.", "a look for atoms to remove, on the learned potential PET-MAD-S (1.6): 1 s on 16 vCPUs (AMD EPYC 9755)."]}